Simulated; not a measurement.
{"formula": "Nb2Cr4Zn3C3", "space_group": "C2/c", "property": "altermagnetism and spin splitting", "method": {"name": "r²SCAN", "program": "dft", "known_error": "Its classing of a given order agreed with a second analysis for all 137 antiferromagnets in our tests, so it is as sure as the calculated order and structure."}, "notes": ["The remaining notes are on the crystal's structure and ground state.", "r²SCAN puts the magnetic metals Cr, Fe and Co too low in energy beside many of their compounds, so one that has been made can seem unstable, most of all where that element is among its competing phases.", "r²SCAN can give a metal moments that are too large, or that the real one lacks, and can choose the wrong order."], "structure": {"cell": {"a": 8.835, "b": 5.1, "c": 13.045, "beta": 103.07}, "sites": [["Nb", "8f", 0.0453, 0.0826, 0.8911], ["Cr", "8f", 0.1088, 0.4127, 0.0774], ["Cr", "8f", 0.2263, 0.4181, 0.4227], ["Zn", "4e", 0, 0.4442, 0.25], ["Zn", "8f", 0.2366, 0.1525, 0.2505], ["C", "4c", 0.25, 0.25, 0], ["C", "8f", 0.083, 0.2489, 0.4998]], "relaxed_in": "r²SCAN", "starting_structure": "a calculated one from the Open Quantum Materials Database"}, "values": {"is_altermagnet": false, "largest_spin_moment_within_a_sphere_μB": 1.34, "best_other_order_less_best_altermagnet_meV_per_magnetic_atom": -53}, "ground_state": {"method": "r²SCAN", "program": "dft", "energy_above_hull_meV_per_atom": 45, "magnetic_order": "antiferromagnetic"}, "notes_on_the_results": {"notes": ["In the calculated order, spins are opposed in all of the Cr2–Cr2 pairs at 2.61 Å and in all of the Cr1–Cr1 pairs at 2.61 Å. An element's sites are numbered as they come in the structure. The real crystal's pattern can be another.", "It isn't an altermagnet, since an inversion takes one spin's atoms to the other's, which makes the two spins' bands the same at every k-point. Of the orders that were searched, the best altermagnet lies 53 meV per Cr higher. That compares the best order of each sort on the structure and k-points of the search's rougher runs, and so leaves out what each gains by relaxing."]}}